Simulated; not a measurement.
{"material": "amorphous Ta₀.₆Y₀.₄O₂.₁ on monolayer MoTe₂", "family": "amorphous insulators on monolayer channels", "design": {"channel": "MoTe2", "host": "Ta", "guest": "Y", "share": 0.4, "nitrogen": 0}, "what": "one periodic stack of amorphous Ta₀.₆Y₀.₄O₂.₁ and monolayer MoTe₂, with two interfaces", "formula": "Mo12Ta25Y17H8O92Te24", "method": "A stack is periodic, with one perfect trigonal prismatic sheet of 12 formula units between the two faces of a film of the insulator. The film was melted and quenched alone by the learned potential PET-MAD, with every mass set to 25 u, and four hydrogens on each face, which extra anions balance (two H₂O in an oxide). Restraints kept it within 21 Å, the anions apart, and each hydrogen on an anion near its face. That potential, with D3's dispersion, laid the sheet on the film and set the stack's height. Then r²SCAN+rVV10 relaxed its atoms for up to about eight steps at Γ, and r²SCAN at one other k-point lined up the sheet and the film's middle by the potentials at their atoms. The insulator's edges are medians over 6 cells of the glass alone, which PET-MAD quenched and r²SCAN relaxed. They are from PBE0 with 1/ε∞ of exact exchange, in one snapshot of PET-MAD's zero-point and 300 K vibrations. The sheet is cut from the 2H crystal, as r²SCAN+rVV10 relaxes that. Its edges are the free sheet's in HSE06, each moved as spin–orbit coupling moves r²SCAN's. The code is our DFT code, but for the crystal, the spin–orbit shifts and the glass's ε∞, which are VASP's.", "check_against_measurements": {"summary": "This method failed its check, against 20 barriers for holes by photoemission on MoS₂ and WS₂ of one or more layers. A change of insulator was 1.31 eV off (root mean square), where 0.5 was allowed and predicting no change gives 1.28. The values were 1.0 eV off, and the worst, one each of TiO₂ and ZnO, 2.5 eV. Three changes of channel on silica were 0.95 eV off, against 0.57. Six conduction edges by internal photoemission were from 0.4 eV too low to 1.4 eV too high. These figures are from before hydrogen was tethered to the anions in the melt. The channel's gap, which the barrier for electrons subtracts, is unchecked, as are the density, the permittivity and the bonds.", "properties": {}}, "caveats": ["The barriers rest on the dipoles of the film's faces, which the potential and the assumed amount of hydrogen set, and the standard errors leave that out. The potential feels no long-range field, and nothing keeps a film unpolarised. So a stack's barriers are for the film's middle, between faces whose own can differ by 2 eV. An insulator that is grown on a sheet may meet it quite differently, and its screening of the sheet's gap isn't included.", "A stack has a gap if r²SCAN gives it over 0.3 eV at its one k-point. The others are averaged in, and the mean is unsound if they are the majority.", "By our own rule, a cell is partly crystallised if its cations' strongest Bragg peak is over half a perfect crystal's. Glassy ones have 0.15 to 0.4 of it, and some lie between.", "The hybrid's gaps of these glasses can miss those of real films by about 2 eV either way. Silica's is 9.9 eV against a measured 8.9 (Afanas'ev and Stesmans, 2000).", "The quick quench leaves defects in some films, such as molecules of water, or silicon with under four anions."], "this_stack": {"electron_barrier_ev": 1.231, "hole_barrier_ev": 3.154, "r2scan_gap_at_one_k_point_ev": 1.533}, "mean_of_all_stacks": {"electron_barrier_ev": 1.229, "hole_barrier_ev": 3.156, "percent_with_a_gap": 100.0}, "partly_crystallised": false, "strongest_bragg_peak_of_the_cations": 0.241, "closest_pair_across_without_hydrogen": {"atoms": "Te–O", "angstrom": 3.24}, "hydrogens_on_no_anion": 0, "oxygens_with_two_or_more_hydrogens": 1, "quench_ps": 15.0, "structure_from_learned_potential": {"lattice_angstrom": [[12.271, 0.0, 0.0], [-6.135, 10.627, 0.0], [0.0, 0.0, 24.697]], "sites_fractional": [["Mo", 0.1727, 0.691, 0.0734], ["Te", 0.8402, 0.3592, 0.0016], ["Te", 0.8381, 0.3564, 0.1471], ["Mo", 0.3394, 0.0244, 0.0729], ["Te", 0.0041, 0.6915, 0.0022], ["Te", 0.0078, 0.6927, 0.1469], ["Mo", 0.1731, 0.1924, 0.0741], ["Te", 0.8396, 0.8586, 0.0002], ["Te", 0.8394, 0.8591, 0.1466], ["Mo", 0.34, 0.5264, 0.074], ["Te", 0.0069, 0.1944, 0.002], ["Te", 0.0059, 0.1913, 0.1465], ["Mo", 0.5077, 0.8583, 0.0724], ["Te", 0.1722, 0.524, 0.0008], ["Te", 0.1736, 0.5261, 0.147], ["Mo", 0.5078, 0.3583, 0.0742], ["Te", 0.1716, 0.025, 0.0008], ["Te", 0.1735, 0.0256, 0.1459], ["Mo", 0.6741, 0.6921, 0.0737], ["Te", 0.3412, 0.3593, 0.0023], ["Te", 0.3402, 0.3592, 0.1463], ["Mo", 0.8395, 0.0249, 0.0734], ["Te", 0.5083, 0.6913, 0.0001], ["Te", 0.5071, 0.6927, 0.1458], ["Mo", 0.6727, 0.191, 0.0733], ["Te", 0.3391, 0.8574, 0.0003], ["Te", 0.3411, 0.857, 0.1448], ["Mo", 0.8394, 0.5246, 0.075], ["Te", 0.5062, 0.1916, 0.0002], ["Te", 0.5054, 0.1893, 0.1463], ["Mo", 0.0054, 0.8591, 0.0739], ["Te", 0.6742, 0.5246, 0.0013], ["Te", 0.673, 0.5251, 0.1472], ["Mo", 0.0064, 0.3597, 0.0749], ["Te", 0.6742, 0.0255, 0.9998], ["Te", 0.6726, 0.0242, 0.1457], ["O", 0.3476, 0.7154, 0.4608], ["Ta", 0.2491, 0.5476, 0.434], ["O", 0.906, 0.8816, 0.3577], ["O", 0.101, 0.0173, 0.692], ["O", 0.3774, 0.0854, 0.6019], ["O", 0.1339, 0.5542, 0.7], ["O", 0.2372, 0.4953, 0.5081], ["O", 0.3815, 0.1814, 0.702], ["Y", 0.2044, 0.5667, 0.8398], ["O", 0.1466, 0.0612, 0.4143], ["Y", 0.6801, 0.4407, 0.7962], ["O", 0.9034, 0.5178, 0.3924], ["O", 0.347, 0.5373, 0.8818], ["O", 0.2786, 0.4189, 0.6716], ["O", 0.7667, 0.6076, 0.6446], ["Ta", 0.5038, 0.7974, 0.6329], ["Y", 0.9575, 0.2922, 0.3539], ["Y", 0.2122, 0.2321, 0.7125], ["O", 0.0904, 0.6479, 0.8833], ["O", 0.8445, 0.8815, 0.5191], ["O", 0.5463, 0.5993, 0.5237], ["O", 0.3165, 0.555, 0.7695], ["O", 0.3053, 0.965, 0.2562], ["O", 0.4175, 0.7938, 0.3328], ["O", 0.02, 0.0918, 0.5954], ["O", 0.4931, 0.4554, 0.6237], ["O", 0.5294, 0.2427, 0.8048], ["O", 0.0768, 0.7181, 0.7905], ["O", 0.0854, 0.3874, 0.4224], ["O", 0.5226, 0.4215, 0.8545], ["Y", 0.5134, 0.7794, 0.4061], ["Y", 0.4896, 0.5759, 0.8178], ["Ta", 0.9805, 0.0569, 0.5206], ["O", 0.3923, 0.5561, 0.4055], ["O", 0.6012, 0.1823, 0.7025], ["Ta", 0.9247, 0.5808, 0.4856], ["O", 0.1666, 0.6171, 0.3863], ["O", 0.3454, 0.0993, 0.4906], ["Y", 0.1655, 0.0138, 0.6059], ["O", 0.6061, 0.87, 0.4857], ["Ta", 0.6185, 0.5768, 0.6779], ["O", 0.3337, 0.9362, 0.7386], ["O", 0.4359, 0.8794, 0.5844], ["Ta", 0.7181, 0.3729, 0.4207], ["O", 0.6894, 0.7316, 0.8438], ["O", 0.3554, 0.3027, 0.4145], ["O", 0.2989, 0.0936, 0.7995], ["O", 0.8116, 0.4291, 0.8549], ["Ta", 0.3807, 0.2645, 0.8302], ["Ta", 0.2782, 0.2099, 0.4728], ["O", 0.6395, 0.276, 0.3527], ["O", 0.5499, 0.0196, 0.7803], ["O", 0.8417, 0.3956, 0.4848], ["Ta", 0.3187, 0.8641, 0.3165], ["Ta", 0.9647, 0.2123, 0.6296], ["O", 0.7792, 0.2327, 0.4099], ["Ta", 0.442, 0.8455, 0.7637], ["O", 0.7745, 0.983, 0.7833], ["O", 0.9919, 0.7384, 0.4447], ["O", 0.0853, 0.3517, 0.589], ["O", 0.7391, 0.781, 0.697], ["O", 0.6298, 0.8072, 0.5869], ["Y", 0.7223, 0.0772, 0.4742], ["O", 0.5498, 0.773, 0.7753], ["Ta", 0.0388, 0.5944, 0.3387], ["Ta", 0.9969, 0.0409, 0.3846], ["O", 0.8557, 0.0324, 0.6698], ["O", 0.0039, 0.4523, 0.3024], ["O", 0.8303, 0.2392, 0.648], ["Ta", 0.8912, 0.3414, 0.8344], ["Ta", 0.6544, 0.1296, 0.3479], ["O", 0.8114, 0.26, 0.7739], ["Y", 0.2579, 0.7015, 0.5457], ["Y", 0.8198, 0.687, 0.3911], ["O", 0.886, 0.1537, 0.5344], ["O", 0.9293, 0.6729, 0.3175], ["O", 0.1047, 0.0024, 0.5199], ["O", 0.2835, 0.2316, 0.6179], ["O", 0.0964, 0.1549, 0.7875], ["O", 0.1274, 0.7922, 0.5934], ["Y", 0.3145, 0.4313, 0.5808], ["O", 0.0624, 0.3464, 0.8566], ["O", 0.5012, 0.6489, 0.6747], ["Ta", 0.4626, 0.2841, 0.6367], ["Y", 0.1774, 0.9111, 0.4521], ["O", 0.631, 0.5839, 0.7568], ["O", 0.3332, 0.6286, 0.61], ["Ta", 0.9651, 0.6953, 0.6219], ["Ta", 0.0124, 0.593, 0.7333], ["O", 0.5823, 0.0983, 0.5158], ["O", 0.5761, 0.3141, 0.4581], ["Ta", 0.4226, 0.0205, 0.5423], ["O", 0.3667, 0.7554, 0.6967], ["O", 0.3536, 0.3519, 0.7777], ["Ta", 0.7351, 0.82, 0.7801], ["O", 0.8912, 0.627, 0.5515], ["O", 0.3363, 0.768, 0.8201], ["Y", 0.1361, 0.9085, 0.7608], ["O", 0.5855, 0.9249, 0.6824], ["O", 0.963, 0.0751, 0.8886], ["O", 0.1623, 0.7282, 0.2921], ["Ta", 0.6656, 0.7682, 0.5127], ["O", 0.6161, 0.9926, 0.3948], ["O", 0.4984, 0.0365, 0.303], ["Y", 0.7329, 0.0945, 0.7222], ["O", 0.3794, 0.3456, 0.5176], ["Ta", 0.4612, 0.1111, 0.749], ["O", 0.5999, 0.3008, 0.5997], ["O", 0.1217, 0.2154, 0.4916], ["O", 0.944, 0.8484, 0.6227], ["Ta", 0.2923, 0.5683, 0.695], ["O", 0.0744, 0.5766, 0.5046], ["O", 0.8369, 0.4936, 0.7387], ["O", 0.9499, 0.5414, 0.6472], ["O", 0.9004, 0.0546, 0.4409], ["O", 0.2929, 0.8767, 0.5072], ["O", 0.7852, 0.1615, 0.3051], ["O", 0.9204, 0.8755, 0.7607], ["O", 0.6532, 0.4864, 0.3732], ["O", 0.0271, 0.4883, 0.793], ["O", 0.2737, 0.9079, 0.379], ["O", 0.7545, 0.5433, 0.4593], ["O", 0.5899, 0.4, 0.6965], ["O", 0.8199, 0.2064, 0.8867], ["O", 0.034, 0.7507, 0.6974], ["Ta", 0.0905, 0.2043, 0.8561], ["O", 0.6649, 0.7159, 0.4335], ["O", 0.2535, 0.2346, 0.8831], ["Y", 0.7516, 0.3723, 0.6591], ["O", 0.0248, 0.1639, 0.3358], ["O", 0.0478, 0.2499, 0.6925], ["Y", 0.0191, 0.3621, 0.507], ["Ta", 0.91, 0.9183, 0.6844], ["Y", 0.5256, 0.4753, 0.453], ["H", 0.223, 0.9302, 0.2403], ["H", 0.6123, 0.4383, 0.3413], ["H", 0.9676, 0.7435, 0.2932], ["H", 0.4746, 0.0823, 0.2781], ["H", 0.3438, 0.4902, 0.9135], ["H", 0.8432, 0.1417, 0.8894], ["H", 0.0037, 0.5944, 0.894], ["H", 0.0817, 0.6837, 0.8459]]}, "structure_after_r2scan": {"lattice_angstrom": [[12.271, 0.0, 0.0], [-6.135, 10.627, 0.0], [0.0, 0.0, 24.697]], "sites_fractional": [["Mo", 0.1791, 0.7157, 0.0804], ["Te", 0.8462, 0.3837, 0.0077], ["Te", 0.8441, 0.3815, 0.1539], ["Mo", 0.3444, 0.0482, 0.0803], ["Te", 0.0104, 0.7157, 0.0087], ["Te", 0.0121, 0.7167, 0.1531], ["Mo", 0.179, 0.2166, 0.0806], ["Te", 0.8448, 0.8826, 0.0068], ["Te", 0.8451, 0.8834, 0.1533], ["Mo", 0.3455, 0.5504, 0.0808], ["Te", 0.0135, 0.2191, 0.0083], ["Te", 0.0118, 0.2163, 0.1535], ["Mo", 0.5137, 0.8832, 0.0795], ["Te", 0.1787, 0.5493, 0.0079], ["Te", 0.1793, 0.5506, 0.1542], ["Mo", 0.5131, 0.3833, 0.0807], ["Te", 0.1778, 0.0493, 0.0073], ["Te", 0.1781, 0.0495, 0.1528], ["Mo", 0.6796, 0.7156, 0.0805], ["Te", 0.3464, 0.3837, 0.0086], ["Te", 0.3458, 0.3833, 0.1534], ["Mo", 0.8454, 0.0496, 0.0799], ["Te", 0.5132, 0.7157, 0.0074], ["Te", 0.5131, 0.7172, 0.1531], ["Mo", 0.6793, 0.2154, 0.0799], ["Te", 0.3452, 0.8822, 0.0071], ["Te", 0.3473, 0.8815, 0.1523], ["Mo", 0.8437, 0.5481, 0.0811], ["Te", 0.5116, 0.2157, 0.0075], ["Te", 0.512, 0.2145, 0.1529], ["Mo", 0.0109, 0.8837, 0.0803], ["Te", 0.6791, 0.549, 0.0073], ["Te", 0.6784, 0.5493, 0.154], ["Mo", 0.0126, 0.3844, 0.0813], ["Te", 0.6795, 0.0495, 0.0065], ["Te", 0.679, 0.0491, 0.1529], ["O", 0.344, 0.7079, 0.4583], ["Ta", 0.2461, 0.5403, 0.4319], ["O", 0.9024, 0.8722, 0.3558], ["O", 0.1003, 0.0124, 0.6907], ["O", 0.3769, 0.0789, 0.5998], ["O", 0.1338, 0.5489, 0.6982], ["O", 0.2346, 0.4864, 0.5058], ["O", 0.3812, 0.1746, 0.6998], ["Y", 0.2035, 0.5649, 0.8397], ["O", 0.1438, 0.0531, 0.4132], ["Y", 0.6807, 0.4366, 0.7968], ["O", 0.8998, 0.511, 0.3893], ["O", 0.3466, 0.5345, 0.8803], ["O", 0.2781, 0.4119, 0.67], ["O", 0.7658, 0.5995, 0.6425], ["Ta", 0.5013, 0.7913, 0.6307], ["Y", 0.9584, 0.2855, 0.3493], ["Y", 0.2114, 0.2261, 0.7131], ["O", 0.0906, 0.6454, 0.8836], ["O", 0.84, 0.8733, 0.5166], ["O", 0.541, 0.5907, 0.5209], ["O", 0.314, 0.5484, 0.7681], ["O", 0.2948, 0.9793, 0.266], ["O", 0.4136, 0.7907, 0.331], ["O", 0.0167, 0.0835, 0.5938], ["O", 0.4931, 0.4487, 0.6212], ["O", 0.5296, 0.2375, 0.8039], ["O", 0.0725, 0.7121, 0.7891], ["O", 0.0832, 0.3781, 0.4196], ["O", 0.5235, 0.4181, 0.853], ["Y", 0.5087, 0.7717, 0.4021], ["Y", 0.4874, 0.5686, 0.8163], ["Ta", 0.9766, 0.0482, 0.519], ["O", 0.3882, 0.5489, 0.4023], ["O", 0.6008, 0.1771, 0.7017], ["Ta", 0.9211, 0.5708, 0.4827], ["O", 0.1614, 0.6077, 0.3841], ["O", 0.3421, 0.0922, 0.4894], ["Y", 0.1659, 0.0103, 0.6048], ["O", 0.6028, 0.8617, 0.4818], ["Ta", 0.6176, 0.5702, 0.6756], ["O", 0.3336, 0.9306, 0.7369], ["O", 0.4347, 0.8742, 0.5826], ["Ta", 0.7166, 0.3632, 0.4167], ["O", 0.6891, 0.7229, 0.8409], ["O", 0.3543, 0.2962, 0.4122], ["O", 0.2994, 0.0904, 0.7965], ["O", 0.8114, 0.4241, 0.8533], ["Ta", 0.3817, 0.2602, 0.8302], ["Ta", 0.2757, 0.2024, 0.4704], ["O", 0.6387, 0.2666, 0.3492], ["O", 0.5491, 0.0135, 0.7788], ["O", 0.8402, 0.3861, 0.4808], ["Ta", 0.3148, 0.8626, 0.3161], ["Ta", 0.9633, 0.205, 0.6288], ["O", 0.7785, 0.2243, 0.4058], ["Ta", 0.4415, 0.8398, 0.7614], ["O", 0.7724, 0.9741, 0.7812], ["O", 0.9881, 0.7292, 0.4422], ["O", 0.0842, 0.3419, 0.587], ["O", 0.7372, 0.7738, 0.6932], ["O", 0.6253, 0.7991, 0.5836], ["Y", 0.7206, 0.0693, 0.4707], ["O", 0.5475, 0.7649, 0.7727], ["Ta", 0.0367, 0.5879, 0.3353], ["Ta", 0.9951, 0.0319, 0.3817], ["O", 0.8546, 0.026, 0.6685], ["O", 0.0039, 0.4469, 0.2988], ["O", 0.8293, 0.2325, 0.6466], ["Ta", 0.8916, 0.3369, 0.8334], ["Ta", 0.6548, 0.1211, 0.3432], ["O", 0.8121, 0.2556, 0.7723], ["Y", 0.2529, 0.6941, 0.5441], ["Y", 0.8172, 0.6774, 0.3878], ["O", 0.8834, 0.1453, 0.5316], ["O", 0.9254, 0.6647, 0.3143], ["O", 0.1006, 0.9927, 0.5191], ["O", 0.2822, 0.225, 0.6159], ["O", 0.0958, 0.1551, 0.7884], ["O", 0.1262, 0.7779, 0.5898], ["Y", 0.3136, 0.4247, 0.579], ["O", 0.0654, 0.3478, 0.8564], ["O", 0.4995, 0.6417, 0.6724], ["Ta", 0.462, 0.2773, 0.6349], ["Y", 0.1722, 0.9019, 0.4521], ["O", 0.6302, 0.5788, 0.7543], ["O", 0.3318, 0.623, 0.6081], ["Ta", 0.965, 0.6865, 0.6197], ["Ta", 0.0111, 0.5867, 0.7321], ["O", 0.579, 0.0893, 0.5116], ["O", 0.5757, 0.3053, 0.4546], ["Ta", 0.4212, 0.0131, 0.5401], ["O", 0.3658, 0.7492, 0.6946], ["O", 0.3544, 0.3472, 0.7772], ["Ta", 0.732, 0.8108, 0.7773], ["O", 0.8893, 0.6159, 0.5494], ["O", 0.3358, 0.764, 0.8177], ["Y", 0.1353, 0.9016, 0.7592], ["O", 0.5845, 0.9183, 0.6807], ["O", 0.9684, 0.0793, 0.891], ["O", 0.1611, 0.7251, 0.2907], ["Ta", 0.6609, 0.7593, 0.5093], ["O", 0.619, 0.9854, 0.3904], ["O", 0.4973, 0.0281, 0.2989], ["Y", 0.7322, 0.0887, 0.7217], ["O", 0.3773, 0.3371, 0.5155], ["Ta", 0.4607, 0.1057, 0.7484], ["O", 0.6001, 0.2945, 0.5986], ["O", 0.1194, 0.207, 0.4902], ["O", 0.9462, 0.8411, 0.621], ["Ta", 0.2915, 0.5614, 0.6935], ["O", 0.0725, 0.5677, 0.5006], ["O", 0.8353, 0.49, 0.7378], ["O", 0.9479, 0.5331, 0.6465], ["O", 0.9014, 0.0479, 0.4384], ["O", 0.2913, 0.8698, 0.5053], ["O", 0.7871, 0.1562, 0.3009], ["O", 0.9174, 0.8656, 0.7574], ["O", 0.6505, 0.4767, 0.3699], ["O", 0.027, 0.4839, 0.7914], ["O", 0.2729, 0.8981, 0.3811], ["O", 0.7514, 0.534, 0.4563], ["O", 0.5867, 0.3933, 0.6948], ["O", 0.8225, 0.2032, 0.8852], ["O", 0.0372, 0.7448, 0.6945], ["Ta", 0.0946, 0.2062, 0.8576], ["O", 0.6607, 0.7049, 0.431], ["O", 0.257, 0.2326, 0.8834], ["Y", 0.75, 0.3657, 0.6592], ["O", 0.0229, 0.1549, 0.333], ["O", 0.0473, 0.2448, 0.6914], ["Y", 0.019, 0.3527, 0.5044], ["Ta", 0.9086, 0.9108, 0.6819], ["Y", 0.5242, 0.4673, 0.4502], ["H", 0.2138, 0.9559, 0.2509], ["H", 0.6108, 0.4301, 0.3374], ["H", 0.9603, 0.7299, 0.2872], ["H", 0.4701, 0.0758, 0.2765], ["H", 0.3463, 0.4957, 0.9143], ["H", 0.8486, 0.1414, 0.892], ["H", 0.0104, 0.6019, 0.902], ["H", 0.0736, 0.6773, 0.8477]]}, "definitions": "The barrier for holes is the channel's valence edge less the insulator's, and that for electrons is the insulator's conduction edge less the channel's. By our own rule, the glass's valence edge passes over one filled level for every 20 anions, which in oxides usually puts it 0.2 to 0.7 eV under the highest, and with nitrogen can put it further. Its conduction edge passes over up to as many empty levels that are spread over fewer than ten atoms.", "run_times": ["r²SCAN and HSE06 on the channel in our DFT code, 2 runs (3 to 12 atoms): 17 to 235 s each on 16 vCPUs (AMD EPYC, Intel Xeon).", "melt, quench and vibrations of the glass with PET-MAD, 6 runs (99 atoms): 1,060 to 2,200 s each on 4 vCPUs (AMD EPYC, Intel Xeon).", "r²SCAN relaxation of the glass in our DFT code, 6 runs (99 atoms): 220 to 513 s each on 16 vCPUs (AMD EPYC, Intel Xeon).", "levels of the glass in our DFT code, once with HSE06 and twice with dielectric-dependent PBE0, 6 runs (99 atoms): 176 to 459 s each on 16 vCPUs (AMD EPYC, Intel Xeon).", "melt and quench of the film with PET-MAD, 16 runs (142 atoms): 1,502 to 2,616 s each on 4 vCPUs (AMD EPYC, Intel Xeon).", "relaxation of the sheet on the film with PET-MAD and D3, 16 runs (178 atoms): 366 to 840 s each on 4 vCPUs (AMD EPYC, Intel Xeon).", "r²SCAN+rVV10 relaxation of the stack in our DFT code, 16 runs (178 atoms): 103 to 316 s each on 16 vCPUs (AMD EPYC, Intel Xeon)."]}